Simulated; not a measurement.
{"formula": "PdCl3", "space_group": "C2/c", "property": "band gap", "method": {"name": "HSE06, without phonons or spin–orbit coupling, but for the values that name the coupling", "program": "dft", "known_error": "We have no test on such crystals, and in our tests on nine compounds of Pd, Pt or Ir without moments, none an oxide, fluoride or chloride, HSE06 missed the measured gap by 0.3 eV on average, either way."}, "notes": ["HSE06's band edges were sought on its k-mesh, at points where the ground state's bands lie at or near their edges, and where its own levels pointed to a narrower gap. So a place that symmetry doesn't fix is usually taken from those bands, and is only rough.", "Coordinates of k are in the reciprocal axes of the conventional cell."], "values": {"band_gap_eV": 1.35, "gap_type": "indirect", "valence_top_at": "near k = (0.09, 0, 0.09)", "conduction_bottom_at": "zone-boundary point k = (0, 1, 0)", "least_direct_gap_eV": 1.49, "least_direct_gap_at": "zone-boundary point k = (0, 1, 0)", "band_gap_with_spin_orbit_eV": 1.34}, "structure": {"cell": {"a": 6.195, "b": 10.49, "c": 11.597, "beta": 100.83}, "sites": [["Pd", "4c", 0.25, 0.25, 0], ["Pd", "4e", 0, 0.5854, 0.25], ["Cl", "8f", 0.097, 0.2504, 0.6188], ["Cl", "8f", 0.124, 0.4283, 0.1369], ["Cl", "8f", 0.1561, 0.0924, 0.1237]], "relaxed_in": "r²SCAN", "starting_structure": "a guess, made by putting other elements into another crystal's structure, and relaxing or resizing it with learned potentials"}, "ground_state": {"method": "r²SCAN", "program": "dft", "energy_above_hull_meV_per_atom": 0, "band_gap_eV": 0.74, "magnetic_order": "none"}, "notes_on_the_results": {"notes": ["The gap with spin–orbit coupling is HSE06's, less the 0.01 eV that the coupling takes from the gap in r²SCAN on this structure."]}, "run_times": {"this_property": ["HSE06 single point with band energies (16 atoms, 45 k-points, bands at 10 k-points): 75 s on 16 vCPUs (Intel Xeon).", "r²SCAN+SOC single point with band energies (16 atoms, 45 k-points, with a search for the band edges over many further k-points): 11 s on 16 vCPUs (AMD EPYC).", "Together these used 23 vCPU-minutes.", "Of these, the runs added for a study of the band edges with spin–orbit coupling (methods run: r²SCAN+SOC) used 2.9 vCPU-minutes.", "A calculation may also rest on runs that weren't added for it."]}}